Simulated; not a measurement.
{"formula": "NaLi3SiO4", "space_group": "I4_1/a", "property": "point defect", "of": {"defect": "F on O's site", "site": ["O", "16f", 0.0519, 0.4234, 0.7009]}, "method": {"name": "r²SCAN supercell at one k-point, searched from several starting structures in PBEsol, corrected for its size, and set against HSE06's band edges", "program": "VASP 6.6.1, with our DFT code for the band edges and the permittivity, and pydefect 0.10.1 for the correction"}, "notes": ["The remaining notes are on the crystal's structure and ground state.", "The gap in r²SCAN is typically 20 to 30% too narrow, by our tests."], "caution": "Some of these results are doubtful; see the notes after them.", "structure": {"origin_choice": 2, "cell": {"a": 10.731, "c": 12.571}, "sites": [["Na", "16f", 0.2214, 0.0136, 0.4046], ["Li", "16f", 0.0003, 0.385, 0.3212], ["Li", "16f", 0.0201, 0.092, 0.056], ["Li", "16f", 0.03, 0.0895, 0.5632], ["Si", "16f", 0.0383, 0.0691, 0.8054], ["O", "16f", 0.0397, 0.3982, 0.9138], ["O", "16f", 0.0519, 0.4234, 0.7009], ["O", "16f", 0.0829, 0.4235, 0.1834], ["O", "16f", 0.0951, 0.4138, 0.453]], "relaxed_in": "r²SCAN", "starting_structure": "a measured one from the Crystallography Open Database"}, "values": {"host_band_gap_eV": 6.47, "stable_charges": [1, -1], "transition_levels": [{"charges": "+1/-1", "above_valence_band_eV": 5.14, "below_conduction_band_eV": 1.33}], "formation_energy_with_fermi_level_at_valence_band_top_eV": {"+1": -2.84, "0": 2.58, "-1": 7.45}, "formation_energy_with_fermi_level_in_mid_gap_eV": 0.4, "growth_for_these_energies": {"favours_the_defect": "most", "chemical_potentials_from_elements_at_0_K_eV": {"F": -5.46, "O": -4.88}, "in_equilibrium_with": ["elemental Si", "solid LiF from the Materials Project", "solid NaF from the Materials Project"]}, "capture_of_a_carrier": {"charge_before": -1, "captures": "hole", "zero_phonon_line_eV": 4.87, "relaxation_energy_eV": 1.75, "mean_phonon_energy_meV": 72, "huang_rhys_factor": 24.3, "classical_barrier_to_nonradiative_capture_eV": 1.39, "emission_peak_if_radiative_eV": 3.12, "emission_width_at_300_K_eV": 0.89}}, "ground_state": {"method": "r²SCAN", "program": "our DFT code", "energy_above_hull_meV_per_atom": 0, "magnetic_order": "none"}, "notes_on_the_results": {"notes": ["Charges from +1 to −1 were calculated, in a supercell of 72 atoms whose images lie 9.9 Å apart. There, at one mean-value k-point, away from Γ, VASP relaxed 14 defect structures with PBEsol, and then, with r²SCAN, the best at each charge that the defect held. A relaxation stops, often at its first step in the second functional, once it is predicted to gain under 4 meV more in the first or 8 meV in the second, and that gain is counted. One that runs out of steps may have up to 50 meV left. The size correction (after Kumagai and Oba) uses a static permittivity of 7.4 to 8.1 by axis. Of three sites it is on the one that is lowest at a charge of +1, by 0.09 and 0.10 eV in PBEsol. Its other charges were started only there, and on another site its levels may differ. Of the four sites that O has, only three were calculated.", "Aligned by the mean electrostatic potential, HSE06's valence-band top lies 0.82 eV below r²SCAN's, and its conduction-band bottom 0.20 eV above r²SCAN's, whose gap is 5.46 eV with the supercell's settings. Unless it is said below, a deep level stays put while those edges move, so its depth changes by that edge's shift.", "The level (+1/−1) takes more than one electron at once (negative U), and there the charge 0 lies 0.27 eV higher.", "At a charge of +1, it has 1 Si at 1.71 Å and 2 Li at 2.03 Å, where O had 1 Si at 1.63 Å, 3 Li at 1.94 to 2.15 Å and 1 Na at 2.45 Å (of which 1 Na is now 2.89 Å away and 1 Li is now 2.55 Å away). At a charge of −1, it has 3 Li at 1.88 to 2.10 Å and 2 Na at 2.08 to 2.28 Å, where O had 1 Si at 1.63 Å, 3 Li at 1.94 to 2.15 Å and 1 Na at 2.45 Å (of which 1 Si is now 2.82 Å away), and lies 1.3 Å off the site, and one Na atom has moved 0.9 Å away from the defect's site.", "At a charge of −1 the defect can capture a hole from the valence-band top, which frees 4.87 eV. The atoms then move, by 3.1 amu^½ Å in mass-weighted distance, and give 1.75 eV to phonons, so the emission peaks at 3.12 eV. Of that relaxation, 0.59 eV is the correction for the cell's size, mostly for the ions' polarisation beyond it. The motion and its forces are only those within the cell. By the forces that set off that motion, the phonons' mean energy is 72 meV, and so the Huang–Rhys factor is 24. That makes the band 0.84 eV wide at half its height in the cold, and 0.89 eV at 300 K. The two states' parabolas cross 1.4 eV up, which is the classical barrier to capture without light. Any error in HSE06's gap passes into these energies. This capture is at the level (0/−1), 4.87 eV above the valence-band top and 1.60 eV below the conduction-band bottom. That isn't among the levels above, since the state at a charge of 0 misses being stable by 0.27 eV where it comes nearest. In that state, with one unpaired electron and 59% of the atoms' spin on one Si and one O, it has 3 Li at 1.93 to 2.03 Å and 2 Na at 2.16 to 2.35 Å, where O had 1 Si at 1.63 Å, 3 Li at 1.94 to 2.15 Å and 1 Na at 2.45 Å (of which 1 Si is now 2.54 Å away), and lies 0.8 Å off the site. Stiff modes rule the phonons' mean energy, so the Huang–Rhys factor is a lower bound. The hole is taken from its band's edge, though by this method it first traps itself in this crystal, by 0.95 eV, which would lower the zero-phonon line by as much. In our tests in GaN, this method's emission peaks were 0.15 to 0.9 eV too low.", "F₂ and O₂ are taken as no richer than at 1000 K and 1 bar, and all else is at 0 K. With the Fermi level less than 2.84 eV above the valence-band top its energy is below zero, so it would form until it had pushed the Fermi level back.", "Only the nearest neighbours are listed, so longer bonds may be left out. HSE06 often makes so wide a gap too narrow, by a few tenths of an eV or, in the widest, by over 2 eV, so levels may lie further from one edge or both than is given, and one just inside the true gap may be missed. The edges' error also passes into the formation energies of charged states, and of those with a shallow or localised carrier."], "on_the_method": {"known_error": "Twenty donors' levels were 0.15 eV from measured ones on average, but the seven deeper than 0.1 eV were 0.4 off and the worst 1.4; formation energies were 0.5 eV off for Schottky and Frenkel pairs, nearly all in halides, and a like calculation of neutral oxygen vacancies was 0.8 eV off."}}, "run_times": {"this_property": ["Our DFT code, r²SCAN single point (72 atoms, 16 k-points): 7 s on 16 vCPUs (AMD EPYC).", "Our DFT code, HSE06 single point with band energies (72 atoms, 2×2×2 k-mesh, bands at 2 k-points): 4.9 min on 16 vCPUs (AMD EPYC).", "Our DFT code, r²SCAN single point with band energies (72 atoms, 3×3×3 k-mesh, bands at 4 k-points): 11 s on 16 vCPUs (AMD EPYC).", "Our DFT code, r²SCAN DFPT Γ-point phonons, permittivity and Born charges with their ground state (72 atoms, 16 k-points, further k-points of its own for the field's response): 4.5 min on 16 vCPUs (AMD EPYC).", "pydefect, finite-size charge corrections, 14 runs: 2 to 3 s each on 4 vCPUs (AMD EPYC), summing to 39 s.", "Its runs, timed or not, include those on the perfect crystal, and any on an element, but not those behind its hull of competing phases."]}}